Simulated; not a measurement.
{"formula": "CuTeSCl", "space_group": "P2_1/c", "property": "relaxed structure and formation energy", "method": {"name": "r²SCAN+rVV10", "program": "dft", "known_error": "On layered crystals in our tests, it missed measured formation enthalpies by 0.08 eV per atom and volumes by 1.9% on average. Its competing phases and elements may have used any of our builds. Put on one zero, their energies agreed within 0.13 meV per atom in nine of ten, but about one magnetic run in fifty ended in another state."}, "notes": ["The values with spin–orbit coupling rest on a further run, with no atom moved. All the others leave it out.", "The hull is built from a list of measured and predicted phases of these elements, in the same method. Most of those were relaxed by a learned potential and then loosely by DFT, which in a few left the potential's cell as it was.", "In our tests the cohesive energies of 22 transition metals missed by 0.4 eV per atom on average, and a compound carries its elements' errors in proportion.", "The formation energy is relative to fcc Cu, trigonal Te, orthorhombic S₈ and Cl₂ molecules.", "Our list of phases has no other structure of this formula, so none was compared.", "r²SCAN binds monovalent Cu in halides too weakly against divalent Cu and the metal, by 0.3 to 0.5 eV for each Cu atom in our tests against measurement. So it makes the real CuCl, CuBr and CuI unstable, and halides with less Cu too stable.", "r²SCAN+rVV10 puts Cu's and Ag's filled d levels too high, so such a compound's gap is typically 0.6 to 1.1 eV too narrow, and can close."], "structure": {"cell": {"a": 7.781, "b": 4.781, "c": 11.56, "beta": 117.13}, "sites": [["Cu", "4e", 0.1848, 0.1472, 0.2503], ["Te", "4e", 0.2828, -0.0131, 0.637], ["S", "4e", 0.4169, 0.6775, 0.8372], ["Cl", "4e", 0.0841, 0.1274, 0.884]], "relaxed_in": "r²SCAN+rVV10", "before_relaxation": {"source": "a calculated one from the Alexandria database", "space_group": "P2_1/c", "cell": {"a": 7.834, "b": 4.966, "c": 12.107, "beta": 113.39}, "sites": [["Cu", "4e", 0.1827, 0.1173, 0.2521], ["Te", "4e", 0.2937, 0.0234, 0.6463], ["S", "4e", 0.4077, 0.6971, 0.8281], ["Cl", "4e", 0.06, 0.176, 0.8752]]}}, "values": {"formation_energy_eV_per_atom": -0.397, "energy_above_hull_meV_per_atom": 7, "cohesive_energy_eV_per_atom": 3.15, "band_gap_eV": 1.23, "gap_is_direct": false, "least_direct_gap_eV": 1.25, "density_g_per_cm3": 4.49, "volume_Å3_per_atom": 23.92, "magnetic_order": "none", "formation_energy_with_spin_orbit_eV_per_atom": -0.395, "band_gap_with_spin_orbit_eV": 1.2, "least_direct_gap_with_spin_orbit_eV": 1.23, "dimensions_of_bonding": 2, "is_polar": false, "nearest_neighbours_Å": {"Cu–S": 2.24, "Cu–Cl": 2.3, "Te–S": 2.4}, "neighbours": {"Cu": "1 S at 2.24 Å, 2 Cl at 2.30 and 2.36 Å and 1 Te at 2.50 Å [CuSCl₂Te tetrahedron, angles 102 to 118°]", "Te": "2 S at 2.40 and 2.54 Å and 1 Cu at 2.50 Å", "S": "1 Cu at 2.24 Å and 2 Te at 2.40 and 2.54 Å", "Cl": "2 Cu at 2.30 and 2.36 Å (107° apart)"}, "shortest_distances_of_other_pairs_Å": {"Cu–Cu": 3.74}, "lowest_mixture_of_other_formulas": [{"formula": "CuS", "space_group": "R-3m", "share_of_atoms": 0.5, "formation_energy_eV_per_atom": -0.291, "structure_is_from": "our own calculations"}, {"formula": "Te3Cl2", "space_group": "P2_1/c", "share_of_atoms": 0.375, "formation_energy_eV_per_atom": -0.421, "structure_is_from": "the Materials Project"}, {"formula": "TeCl4", "space_group": "C2/c", "share_of_atoms": 0.125, "formation_energy_eV_per_atom": -0.803, "structure_is_from": "the Materials Project"}], "energy_above_that_mixture_meV_per_atom": 7}, "notes_on_the_results": {"notes": ["DFT reaches this structure both by itself and after a learned potential has taken the relaxation's first steps. No distortion of lower symmetry was looked for, except any that an order of spins or orbitals brings, so the crystal may be unstable against one.", "Through its 1 S and 2 Cl, Cu shares corners with 2 Cu (Cu–Cl–Cu 107°). That count leaves out Te.", "The strongest bonds, judged by their lengths, form layers, and the shortest contact between those is Te–Cl at 3.20 Å.", "The CuS in the mixture lies 8 meV per atom below a measured form, which is in space group P6_3/mmc (COD 9009723).", "No moments survive from a start with parallel spins.", "The band gap is indirect, from the zone-boundary point k = (0.5, 0, 0) to a point near k = (0.47, 0, −0.43). At their nearest, the two edges' k-points lie 0.27 Å⁻¹ apart. The least direct gap lies at a point near k = (0.49, 0, −0.54). Here k is in the reciprocal axes of the conventional cell."]}, "run_times": {"relaxation_and_ground_state": ["The learned potential PET-MAD, first guess at the structure, which DFT may not use (16 atoms): 15 s on 4 vCPUs (AMD EPYC).", "r²SCAN+rVV10 single point, 3 runs (16 atoms): from 9 s (18 k-points) to 36 s (24 k-points, spin-polarised) on 4 vCPUs (Intel Xeon), summing to 78 s.", "r²SCAN+rVV10 relaxation, 4 runs (16 atoms): from 10 s (96 k-points, 2 steps) to 32 s (24 k-points, 11 steps) on 16 vCPUs (Intel Xeon), summing to 66 s.", "r²SCAN+rVV10 single point with band energies, 3 runs (16 atoms, 24 k-points): from 9 s (bands at 41 k-points) to 14 s (bands at 71 k-points) on 16 vCPUs (Intel Xeon), summing to 33 s.", "r²SCAN+rVV10 single point with band energies, 2 runs (16 atoms, 24 k-points): 19 s (bands at 5 k-points) and 22 s (bands at 10 k-points) on 4 vCPUs (Intel Xeon).", "r²SCAN+rVV10+SOC single point with band energies (16 atoms, 18 k-points, bands at 15 k-points): 17 s on 16 vCPUs (Intel Xeon).", "Together these used 40 vCPU-minutes."]}}